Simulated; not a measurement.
{"formula": "Tl2SeO4", "space_group": "Pnma", "property": "the thermal expansion, the Grüneisen parameter, and the volume and bulk modulus when warm", "method": {"name": "quasi-harmonic phonons, starting from the crystal as relaxed in r²SCAN", "program": "The DFT code; the learned potential PET-OMAD; the learned potential PET-MAD; the learned potential PET-OMat", "settings": {"functional": "r2SCAN", "axes": false}, "run_in": "r²SCAN", "in_general": "Phonons at a few wavevectors are calculated with the crystal pulled and pushed, after relaxing it in the chosen functional. Grüneisen's relation gives the expansion, at the volume of 0 K. Further anharmonicity and magnetic disorder are left out. For 50 simple crystals at 300 K, PBEsol and r²SCAN were typically 5–10% off measurement, and one time in ten a quarter off (Adachi, 2009; Corruccini and Gniewek, 1961; others). The DFT code gives the forces and stresses. Our own scripts take the compliance and the phonons by finite differences, and sum over the modes. Learned potentials, on structures that they relaxed, usually guide the choice of wavevectors and swelling.", "caveats": ["Here the full approximation takes each frequency as a straight line in the strain. In our test on seven cubic crystals, a fifth to a third of its rise over the first-order value came from that simplification."]}, "caution": "Some of these results are doubtful; see the notes after them.", "structure": {"cell": {"a": 8.008, "b": 5.874, "c": 11.257}, "sites": [["Tl", "4c", 0.0153, 0.25, 0.2226], ["Tl", "4c", 0.3252, 0.25, 0.9186], ["Se", "4c", 0.2933, 0.25, 0.5712], ["O", "4c", 0.2537, 0.25, 0.4265], ["O", "4c", 0.4953, 0.25, 0.5982], ["O", "8d", 0.2077, 0.0176, 0.6277]], "relaxed_in": "r²SCAN", "starting_structure": "a measured one from the Crystallography Open Database"}, "values": {"mean_linear_thermal_expansion_at_300_K_by_r²SCAN_in_10⁻⁶/K": null, "mean_linear_thermal_expansion_from_300_to_1000_K_by_r²SCAN_in_10⁻⁶/K": null, "mean_Grüneisen_parameter_at_300_K_by_r²SCAN": null, "thermal_pressure_coefficient_at_300_K_by_r²SCAN_in_MPa/K": null, "Reuss_bulk_modulus_at_300_K_by_r²SCAN_in_GPa": null, "heat_capacity_at_constant_pressure_at_300_K_by_r²SCAN_in_J/(K·mol_of_atoms)": null, "volume_at_300_K_with_vibrations_by_r²SCAN_in_Å³_per_atom": null, "mean_linear_thermal_expansion_at_300_K_in_the_full_quasi-harmonic_approximation_by_r²SCAN_in_10⁻⁶/K": null, "share_of_the_positive_part_of_the_expansion_at_300_K_that_modes_with_a_negative_Grüneisen_parameter_cancel_by_r²SCAN_in_%": null}, "notes_on_the_results": {"notes": ["Thermal expansion, quasi-harmonic to first order, in the DFT code with r²SCAN. The expansion isn't settled, since its modes vary too much over the zone: a set of wavevectors and a finer one give mean linear coefficients of 22.6 and 28.8 × 10⁻⁶/K. Also, some modes change so steeply with strain that the approximation fails by 300 K, as it does near a soft mode or in a very anharmonic crystal. The mode most at fault lies at 16 cm⁻¹, with 88% of its kinetic energy on Tl, and has a Grüneisen parameter of 10.2. Taken at face value it gives a mean linear coefficient of 28.8 × 10⁻⁶/K. The numbers that follow may be far off, and aren't counted as results. The phonons are frozen waves at 4 special wavevectors, in supercells of up to 56 atoms, with the crystal pulled and pushed by up to 0.8%. As a check, a set that samples the zone more coarsely (one special wavevector, in a supercell of 56 atoms) gives a mean coefficient of 22.6 × 10⁻⁶/K and a mean Grüneisen parameter of 0.89. Both sets were chosen by the learned potential PET-MAD, which gives 43.7 × 10⁻⁶/K for the mean coefficient, on a structure that the potential relaxed and DFT didn't.", "At 300 K the mean linear coefficient is 28.8 × 10⁻⁶/K. The mean coefficient is 28.6 at 200 K, 28.9 at 400 K and 29.0 at 500 K. By 700 K its mean length has changed by over 1.7%, beyond which this first-order theory isn't trusted. At face value, and if the crystal stays solid, it gives 29.1 at 700 K, 29.1 at 1000 K, 29.1 at 1300 K and an average of 29.0 from 300 to 1000 K, which isn't counted as a result. The modes and the stiffness are kept as at 0 K, so a real crystal's coefficient usually rises further when hot. At 100 K these wavevectors give 28.0, which may be far off, since they stand poorly for the lowest modes.", "At 300 K the coefficient is the mean Grüneisen parameter, 1.13, times the heat capacity, 1.77 J/(K cm³), over three times the bulk modulus, 23.2 GPa by Reuss's bound, all at the volume that zero-point motion gives at 0 K. The first two multiply to the thermal pressure coefficient, by which the pressure rises at fixed volume: 2.00 MPa/K. The full quasi-harmonic approximation, which lets the crystal soften as it swells, gives 62.8 × 10⁻⁶/K, which differs by over 15%, and so isn't counted as a result. In our test on alkali halides it was, in PBEsol, 30 to 60% above measurement, and in r²SCAN 10 to 25%, while the first-order value was within 10% in both. Here the full approximation takes each frequency as a straight line in the strain. In our test on seven cubic crystals, a fifth to a third of its rise over the first-order value came from that simplification.", "The lowest third of the modes, at 38 cm⁻¹ on average and with 75% of their kinetic energy on Tl, have a Grüneisen parameter of 2.47, and add 25.8 × 10⁻⁶/K to the mean coefficient. For the middle third (154 cm⁻¹, 74% on O) those are 0.31 and 3.1, and for the highest (640 cm⁻¹, 81% on O) −0.01 and −0.1. In the coarser set of wavevectors the parameters differ from these by up to 0.49, and the frequencies by up to 1%. Modes with a negative Grüneisen parameter cancel 8% of what the rest adds. In the coarser set that share is 7%.", "Zero-point motion changes the static crystal's volume by +0.31%, and warming to 300 K by a further +2.40%, which makes 19.43 Å³ per atom. That takes the bulk modulus from the static crystal's 23.9 GPa to 18.2. The heat capacity at 300 K is 20.3 J/(K·mol of atoms) at constant volume, and 20.9 at constant pressure.", "The calculated modes' frequencies follow, in cm⁻¹ at the volume of 0 K, with each one's Grüneisen parameter under an even pressure in brackets. At q = (0, 0, 1/2), which stands for 25.0% of the zone: 2 × 12 (0.52), 2 × 13 (8.84), 2 × 20 (−1.06), 2 × 22 (6.51), 2 × 25 (2.67), 2 × 32 (2.89), 2 × 33 (5.63), 2 × 37 (2.38), 2 × 37 (2.95), 2 × 46 (−0.32), 2 × 50 (1.48), 2 × 55 (3.03), 2 × 58 (−0.29), 2 × 63 (0.87), 2 × 70 (1.13), 2 × 72 (1.57), 2 × 79 (0.08), 2 × 79 (0.86), 2 × 81 (−0.64), 2 × 89 (0.87), 2 × 90 (−2.28), 2 × 93 (0.50), 2 × 104 (1.29), 2 × 133 (0.09), 2 × 302 (0.05), 2 × 309 (−0.07), 2 × 311 (−0.11), 2 × 314 (0.09), 2 × 372 (0.04), 2 × 381 (−0.06), 2 × 381 (−0.14), 2 × 384 (−0.04), 2 × 403 (−0.21), 2 × 413 (−0.09), 2 × 809 (0.10), 2 × 815 (0.08), 2 × 818 (0.08), 2 × 820 (0.11), 2 × 826 (0.13), 2 × 839 (0.11), 2 × 845 (0.14), 2 × 859 (0.08). At q = (1/2, 0, 1/2), which stands for 25.0% of the zone: 2 × 17 (9.61), 2 × 18 (6.47), 2 × 19 (1.08), 2 × 21 (3.79), 2 × 29 (7.56), 2 × 36 (2.27), 2 × 36 (1.92), 2 × 40 (2.37), 2 × 44 (3.04), 2 × 46 (0.06), 2 × 53 (2.38), 2 × 55 (3.31), 2 × 59 (0.73), 2 × 63 (1.50), 2 × 68 (0.29), 2 × 73 (0.71), 2 × 74 (0.63), 2 × 85 (−1.35), 2 × 86 (1.01), 2 × 92 (0.04), 2 × 93 (0.38), 2 × 96 (−0.22), 2 × 108 (1.24), 2 × 127 (−0.22), 2 × 307 (0.09), 2 × 309 (−0.17), 2 × 310 (0.07), 2 × 312 (−0.01), 2 × 372 (0.05), 2 × 375 (−0.12), 2 × 381 (−0.08), 2 × 386 (−0.17), 2 × 404 (−0.06), 2 × 413 (−0.11), 2 × 813 (0.08), 2 × 813 (0.11), 2 × 820 (0.10), 2 × 820 (0.11), 2 × 822 (0.12), 2 × 823 (0.12), 2 × 850 (0.16), 2 × 871 (0.03). At q = (0, 1/2, 1/2), which stands for 25.0% of the zone: 2 × 17 (0.45), 2 × 22 (3.08), 2 × 28 (3.84), 2 × 29 (1.74), 2 × 31 (3.38), 2 × 32 (2.90), 2 × 35 (2.14), 2 × 37 (−1.74), 2 × 38 (1.46), 2 × 48 (3.77), 2 × 49 (1.96), 2 × 49 (0.23), 2 × 60 (0.16), 2 × 60 (1.80), 2 × 66 (2.13), 2 × 71 (−1.02), 2 × 76 (0.72), 2 × 82 (0.84), 2 × 84 (0.94), 2 × 86 (−0.58), 2 × 99 (0.48), 2 × 103 (−0.36), 2 × 115 (0.82), 2 × 118 (0.81), 2 × 301 (0.07), 2 × 303 (0.11), 2 × 325 (−0.08), 2 × 327 (−0.06), 2 × 375 (−0.14), 2 × 382 (−0.15), 2 × 393 (−0.01), 2 × 394 (−0.12), 2 × 395 (−0.04), 2 × 401 (0.05), 2 × 804 (0.10), 2 × 814 (0.07), 2 × 816 (0.10), 2 × 817 (0.12), 2 × 829 (0.11), 2 × 844 (0.07), 2 × 844 (0.09), 2 × 860 (0.08). At q = (1/2, 1/2, 1/2), which stands for 25.0% of the zone: 4 × 24 (3.16), 4 × 31 (3.49), 4 × 34 (2.30), 4 × 36 (1.10), 4 × 45 (1.72), 4 × 52 (3.89), 4 × 61 (−0.18), 4 × 72 (1.51), 4 × 83 (0.36), 4 × 88 (0.41), 4 × 106 (−0.13), 4 × 115 (0.72), 4 × 300 (0.07), 4 × 328 (−0.03), 4 × 374 (−0.08), 4 × 387 (−0.17), 4 × 405 (0.03), 4 × 809 (0.09), 4 × 816 (0.10), 4 × 838 (0.10), 4 × 855 (0.08). Here q is in the reciprocal axes of the conventional cell.", "In DFT the crystal is stable at the wavevectors that were calculated, near the volume that zero-point motion gives it. It is stable throughout the zone in the learned potential PET-MAD, on a structure that the potential relaxed and DFT didn't. But in the learned potentials PET-OMAD and PET-OMat, which relax the structure in place of DFT, the crystal doesn't keep its structure. None of the distortions that DFT tried, frozen in with nothing relaxed, lowers its energy noticeably. If it has a very soft mode after all, DFT's wavevectors miss what that adds. Left out are defects, melting and other changes of phase, and any anharmonicity beyond the modes' shift with strain."], "on_the_method": {"caveats": ["The full quasi-harmonic approximation, which lets the crystal soften as it swells and here, as a simplification, takes each frequency as a straight line in the strain, gives 62.8 × 10⁻⁶/K, which differs by over 15%, and so isn't counted as a result. In our test on alkali halides it was, in PBEsol, 30 to 60% above measurement, and in r²SCAN 10 to 25%, while the first-order value was within 10% in both."]}}, "run_times": {"this_calculation": ["The learned potential PET-OMAD, relaxation (28 atoms): 15 s on 4 vCPUs (AMD EPYC).", "The learned potential PET-MAD, relaxation, and quasi-harmonic phonons in supercells (28-atom unit cell): 4.4 min on 4 vCPUs (AMD EPYC).", "The learned potential PET-OMat, relaxation (28 atoms): 19 s on 4 vCPUs (AMD EPYC).", "The learned potential PET-MAD, search for soft phonons and shears in small supercells, with nothing relaxed (28-atom unit cell, 8 irreducible q-points): 75 s on 4 vCPUs (AMD EPYC).", "The learned potential PET-OMat, search for soft phonons and shears in small supercells, with nothing relaxed (28-atom unit cell, 8 irreducible q-points): 59 s on 4 vCPUs (AMD EPYC).", "r²SCAN single point, 128 runs: from 10 s to 80 s (both of those: 56 atoms, 12 k-points) on 16 vCPUs, summing to 55 min.", "r²SCAN single point, 36 runs (28 atoms, 48 k-points): 32 to 45 s each on 4 vCPUs (Intel Xeon), summing to 22 min.", "Together these used 17 vCPU-hours."]}}